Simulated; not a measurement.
{"formula": "Y2Si(PO4)2(P2O7)", "space_group": "P2_12_12", "property": "lattice thermal conductivity", "of": {"temperature_K": 300}, "method": {"name": "the phonons' Boltzmann equation by relaxation times, with three-phonon and isotope scattering, and wave-like tunnelling between branches, on forces from r²SCAN", "program": "The DFT code and phono3py 4.13, with our own scripts for the force constants", "known_error": "In our tests near 300 K, some in PBEsol, crystals that were too anharmonic for this method or had imaginary modes came out at 0.3 to 4 times the measured value."}, "notes": ["The crystal is taken as perfectly ordered, and any mixing of its elements on one kind of site, as in a solid solution, would usually lower the conductivity, and greatly if their masses differ widely.", "An element's sites are numbered in the order in which the structure lists them.", "Wavevectors q are in the reciprocal axes of the conventional cell.", "The remaining notes are on the crystal's structure and ground state.", "The gap in r²SCAN is typically 20 to 30% too narrow, by our tests."], "caution": "Some of these results are doubtful; see the notes after them.", "structure": {"cell": {"a": 7.008, "b": 16.356, "c": 5.461}, "sites": [["Y", "4c", 0.0938, 0.2837, 0.1324], ["Si", "2a", 0, 0, 0.5374], ["P", "4c", 0.088, 0.1692, 0.686], ["P", "4c", 0.1349, 0.4273, 0.6507], ["O", "2b", 0, 0.5, 0.5707], ["O", "4c", 0.0717, 0.0726, 0.7176], ["O", "4c", 0.0773, 0.7922, 0.8308], ["O", "4c", 0.0871, 0.1856, 0.4153], ["O", "4c", 0.093, 0.3981, 0.9033], ["O", "4c", 0.1226, 0.3656, 0.4512], ["O", "4c", 0.1645, 0.97, 0.3504], ["O", "4c", 0.2354, 0.6986, 0.1749]], "relaxed_in": "r²SCAN", "starting_structure": "a calculated one from the Materials Project"}, "values": {"conductivity_W_per_m_K": null}, "ground_state": {"method": "r²SCAN", "program": "dft", "energy_above_hull_meV_per_atom": 11, "magnetic_order": "none"}, "notes_on_the_results": {"notes": ["The conductivity isn't settled, since the fitted force constants give imaginary phonons, among them one of 18i cm⁻¹ at q = (0, 1/3, 0) (in the Brillouin zone of P2_12_12), with 60% of its kinetic energy on O (14% on O6 and 14% on O1), 21% on Y and 15% on P, so the crystal may be unstable at 0 K in this method, though the error from the fit or the k-points can be as large in a soft mode.", "With the imaginary modes simply left out, phono3py gives 1.2 W/(m K) at 300 K, as a mean over directions, with principal values from 1.1 to 1.3. That is by relaxation times and tunnelling, and without four-phonon scattering. It may be far off, and counts as no value. In our test in DFT, five real crystals with modes of up to 110i cm⁻¹ came out at 0.3 to 1.9 times their measured conductivities.", "Its harmonic spectrum, by frozen waves, leaves it unsettled whether any mode is imaginary. The lowest came out at 14i cm⁻¹ at q = (0, 1/3, 0)."]}, "run_times": {"this_property": ["Drawing of randomly displaced supercells: 5 s on 4 vCPUs (Intel Xeon).", "r²SCAN single point, 74 runs: from 11 s (132 atoms, 2 k-points) to 66 s (220 atoms, 4 k-points) on 16 vCPUs (AMD EPYC), summing to 32 min.", "r²SCAN DFPT permittivity and Born charges with their ground state (44 atoms, 18 k-points, further k-points of its own for the field's response): 45 s on 16 vCPUs (AMD EPYC).", "phono3py, harmonic phonons, after a fit of force constants to given forces (44 atoms, 105 q-points): 12 min on 16 vCPUs (Intel Xeon).", "phono3py, phonon Boltzmann transport by relaxation times with three-phonon scattering, after a fit of force constants to given forces (44 atoms, 105 q-points): 15 min on 16 vCPUs (Intel Xeon).", "Together these used 16 vCPU-hours."]}}